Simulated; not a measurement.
{"formula": "EuPtGa", "space_group": "Pnma", "property": "Mössbauer parameters", "of": {"nucleus": "151Eu"}, "method": {"name": "r²SCAN", "program": "our DFT code", "known_error": "In our tests its isomer shifts missed 26 measured ones by 1.3 mm/s on average, of a range of 14."}, "notes": ["The parameters are for atoms at rest. Velocities are for the γ ray of 21.54 keV. The coupling is eQVzz, for the ground level's tabulated quadrupole moment Q of +903 mb (Stone, IAEA, INDC(NDS)-0833, 2021).", "The isomer shift is against EuF₃, from the density at the nucleus by a straight line that is fitted to the measured shifts of 26 sites. It spreads the shifts of Eu(II) about half as widely again as they are measured. For Eu(III) it has held only in oxides and a fluoride. Beside Cl and Br, r²SCAN left that ion partly divalent, and its shift 4 mm/s too low. We haven't compared this nucleus's calculated couplings with measured ones.", "Spin–orbit coupling is left out, which can move the gradients at and beside Eu and Pt. In our tests it moved some heavy elements' by next to nothing, and Bi's in Bi₂Se₃ by over half.", "The gradients are those of the magnetic state, whose order, uneven filling of the orbitals or slight distortion can give a site a gradient or an asymmetry that the structure's symmetry forbids.", "In a metal, Eu that is really trivalent or of intermediate valence can come out too nearly divalent, with a shift that is several mm/s too low.", "The remaining notes are on the crystal's structure and ground state.", "r²SCAN puts Eu's filled 4f levels too high, which narrows the gap of a compound of divalent Eu or closes it, and its volume can be 5% too small. It also binds trivalent Eu too weakly, by about 0.6 eV for each Eu atom beyond its usual error, in our test against measurement.", "r²SCAN can choose the wrong magnetic order in a metal."], "values": {"sites": {"Eu": {"isomer_shift_mm_per_s": -5.6, "quadrupole_coupling_mm_per_s": 7.11, "Vzz_1e21_V_per_m2": 5.66, "asymmetry": 0.17, "Vzz_axis": "at 31° to its shortest bond (to Pt)"}}}, "structure": {"cell": {"a": 7.208, "b": 4.475, "c": 7.716}, "sites": [["Eu", "4c", 0.0169, 0.25, 0.1891], ["Pt", "4c", 0.2933, 0.25, 0.8962], ["Ga", "4c", 0.1624, 0.25, 0.5748]], "relaxed_in": "r²SCAN", "starting_structure": "a calculated one from the Materials Project"}, "ground_state": {"method": "r²SCAN", "program": "our DFT code", "energy_above_hull_meV_per_atom": 0, "magnetic_order": "antiferromagnetic"}, "repeats": [{"of": "a Mössbauer calculation", "report": ["Mössbauer parameters of ¹⁵¹Eu, by VASP in r²SCAN, for the crystal at rest. Every atom is held where it was in our DFT code's calculation of the quadrupole splitting.", "Eu: quadrupole coupling eQVzz +6.84 mm/s, from Vzz = +5.44 at 30° to its shortest bond (to Pt) and η = 0.13.", "Vzz is in 10²¹ V/m², and the coupling is for Q = +903 mb, which is the ground level's.", "Spin–orbit coupling is left out, which can move the gradients at and beside Eu and Pt.", "The isomer shift couldn't be repeated, since that run stopped without a result.", "The number of sites follows from the structure, which the repeat holds, so it isn't checked."], "run_times": {"this_calculation": ["ABINIT, r²SCAN electron densities at the nuclei with their ground state, unfinished (24 atoms, 96 k-points, spin-polarised): 16 h on 16 vCPUs (AMD EPYC)."]}}], "notes_on_the_results": {"notes": ["No hyperfine field is given, since in our tests at Eu and Gd its contact part was 3 to 8 times the whole measured field."]}}